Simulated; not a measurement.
{"formula": "InGaBr2", "space_group": "P2_1/m", "property": "relaxed structure and formation energy", "method": {"name": "r²SCAN+rVV10", "program": "dft", "known_error": "On layered crystals in our tests, it missed measured formation enthalpies by 0.08 eV per atom and volumes by 1.9% on average. Its competing phases and elements may have used any of our builds. Put on one zero, their energies agreed within 0.13 meV per atom in nine of ten, but about one magnetic run in fifty ended in another state."}, "notes": ["A learned potential took the relaxation's first steps, and DFT finished it. No distortion of lower symmetry was looked for, except any that an order of spins or orbitals brings, so the crystal may be unstable against one.", "The hull is built from a list of measured and predicted phases of these elements, in the same method. Most of those were relaxed by a learned potential and then loosely by DFT, which in a few left the potential's cell as it was.", "A label such as Br1 counts that element's sites, in the structure's order.", "The formation energy is relative to fcc In, α-Ga and solid Br₂.", "Our list of phases has no other structure of this formula, so none was compared.", "The gap of a halide in r²SCAN+rVV10 is typically 25 to 35% too narrow, by our tests."], "values": {"formation_energy_eV_per_atom": -0.63, "energy_above_hull_meV_per_atom": 73, "cohesive_energy_eV_per_atom": 2.79, "band_gap_eV": 1.13, "gap_is_direct": false, "least_direct_gap_eV": 1.47, "density_g_per_cm3": 4.96, "volume_Å3_per_atom": 28.83, "magnetic_order": "none", "dimensions_of_bonding": 2, "is_polar": false, "nearest_neighbours_Å": {"Ga–Br": 2.74, "In–Br": 3.04}, "neighbours": {"In": "7 Br at 3.04 to 3.63 Å and 2 Ga at 3.30 Å", "Ga": "5 Br (1 at 2.74, 2 at 3.06 and 2 at 3.15 Å) and 2 In at 3.30 Å", "Br1": "4 In (1 at 3.04, 2 at 3.24 and 1 at 3.63 Å) and 2 Ga at 3.06 Å", "Br2": "3 Ga (1 at 2.74 and 2 at 3.15 Å) and 3 In (2 at 3.25 and 1 at 3.61 Å)"}, "lowest_mixture_of_other_formulas": [{"formula": "InGaBr3", "space_group": "P2_1/c", "share_of_atoms": 0.625, "formation_energy_eV_per_atom": -0.829, "structure_is_from": "OQMD"}, {"formula": "InBr", "space_group": "Cmcm", "share_of_atoms": 0.25, "formation_energy_eV_per_atom": -0.741, "structure_is_from": "the Materials Project"}, {"formula": "Ga", "share_of_atoms": 0.125}], "energy_above_that_mixture_meV_per_atom": 73}, "structure": {"cell": {"a": 6.343, "b": 4.336, "c": 8.99, "beta": 111.13}, "sites": [["In", "2e", 0.1853, 0.25, 0.2964], ["Ga", "2e", 0.2346, 0.25, 0.801], ["Br", "2e", 0.6985, 0.25, 0.4176], ["Br", "2e", 0.6967, 0.25, 0.9308]], "relaxed_in": "r²SCAN+rVV10", "before_relaxation": {"source": "a calculated one from the Alexandria database", "space_group": "P2_1/m", "cell": {"a": 6.529, "b": 4.498, "c": 9.077, "beta": 110.29}, "sites": [["In", "2e", 0.1951, 0.25, 0.3058], ["Ga", "2e", 0.2475, 0.25, 0.8116], ["Br", "2e", 0.7018, 0.25, 0.4162], ["Br", "2e", 0.7041, 0.25, 0.9343]]}}, "notes_on_the_results": {"notes": ["Through its 7 Br, In shares edges with 8 In and 6 Ga, and corners with 2 In and 5 Ga. Through its 5 Br, Ga shares edges with 6 In and 4 Ga, and corners with 5 In.", "The strongest bonds, judged by their lengths, form layers, and the shortest contact between those is Ga–Br at 3.15 Å. The longer bonds between the layers would make it count as three-dimensional if all were about 0.1 Å shorter, so calling it layered says little about how firmly the layers hold.", "No moments survive from a start with parallel spins.", "The band gap is indirect, from a point near k = (0.25, 0, −0.11) to a point near k = (0.5, 0.33, 0). The least direct gap lies at a point near k = (0.5, 0.32, 0). Here k is in the reciprocal axes of the conventional cell."]}, "run_times": {"relaxation_and_ground_state": ["The learned potential PET-MAD, first guess at the structure, which DFT may not use (8 atoms): 11 s on 4 vCPUs (Intel Xeon).", "r²SCAN+rVV10 single point (8 atoms, 36 k-points, spin-polarised): 14 s on 4 vCPUs (Intel Xeon).", "r²SCAN+rVV10 relaxation (8 atoms, 36 k-points, 10 steps): 23 s on 4 vCPUs (Intel Xeon).", "r²SCAN+rVV10 relaxation (8 atoms, 168 k-points, 9 steps): 13 s on 16 vCPUs (AMD EPYC).", "r²SCAN+rVV10 single point with band energies (8 atoms, 36 k-points, bands at 110 k-points): 5 s on 16 vCPUs (Intel Xeon).", "r²SCAN+rVV10 single point with band energies, 2 runs (8 atoms, 36 k-points): 14 s (bands at 42 k-points) and 14 s (bands at 44 k-points) on 4 vCPUs (Intel Xeon).", "Together these used 9.9 vCPU-minutes."]}}